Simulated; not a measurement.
{"material": "amorphous Si₅₁Al₄₄Ti₅ oxide", "family": "silicate, aluminate and oxynitride glasses", "design": {"Al": 44, "Mg": 0, "Sr": 0, "La": 0, "Y": 0, "Sc": 0, "Ta": 0, "Ti": 5, "nitrogen": 0}, "nominal_atomic_percent": {"Si": 18.34, "Al": 15.83, "Ti": 1.8, "O": 64.03}, "method": "A learned potential (a NEP fitted to r²SCAN) cooled 16 melts of about 402 atoms from 3690 K at 7 K/ps in LAMMPS. Anions were kept from pairing in the melts, and any percentage of N in the name is of the anions. The densities and neighbours are the potential's, at 300 K, over the 16 that stayed amorphous. The mean coordination counts the anions around a cation, which lie within 2.4 Å of Al, 2.1 Å of Si and 2.55 Å of Ti. The neighbours are counted in the same way. The rest are means over small cells, which the potential quenched faster. r²SCAN in the DFT code relaxed the atoms without spin, in a cell whose volume the potential had set, and HSE06 was run on the result. A gap lies between a cell's highest filled and lowest empty levels at Γ, so tail and defect states count. The formation energy is from the elements' crystals and O₂ and N₂ molecules, with no correction. The quench is many orders of magnitude faster than any real melt's, and the glass has no hydrogen or pores, so a deposited film may be denser or lighter. This composition may crystallise or unmix when it is really melted.", "check_against_measurements": {"summary": "This method's density was compared with 56 measurements on bulk silicate, aluminate and oxynitride glasses, of which 23 were new after the potential's last refit. It was 4% low on average and 11% low at worst, in the only glass with Ta, and a change between two glasses was off by 3.7% (root mean square). Only one glass had Ti, and every one with nitrogen also had Mg, Sr, Sc, Y or La. The number density is the same quantity over the known mean mass, so it has the same errors. No deposited film was compared, and nor was any gap, formation energy or coordination number.", "properties": {"density": {"bar": "met", "least_change_taken_as_resolved": "8%"}, "number density": {"bar": "met", "least_change_taken_as_resolved": "8%"}}}, "density_g_per_cm3": {"mean": 2.476, "standard_error": 0.009}, "atoms_per_nm3": {"mean": 72.634, "standard_error": 0.279}, "mean_coordination": {"mean": 4.156, "standard_error": 0.009}, "formation_energy_ev_per_atom": {"mean": -2.992, "standard_error": 0.007}, "r2scan_gap_ev": {"mean": 3.192, "standard_error": 0.27}, "hse06_gap_ev": {"mean": 4.582, "standard_error": 0.271}, "each_glass_density_g_per_cm3": [2.527, 2.516, 2.474, 2.462, 2.444, 2.512, 2.471, 2.506, 2.49, 2.44, 2.527, 2.454, 2.432, 2.407, 2.5, 2.45], "neighbours": {"Al": {"O": {"number": 4.264, "distance_angstrom": 1.807}}, "Si": {"O": {"number": 4.002, "distance_angstrom": 1.629}}, "Ti": {"O": {"number": 4.774, "distance_angstrom": 1.932}}}, "small_cells": {"asked": 6, "relaxed": 6, "with_hse06": 6, "whose_relaxation_ended_early": 0, "with_crystalline_order": 0}, "run_times": ["a learned potential's quench at 7 K/ps in LAMMPS, 4 melts to a run, 4 runs (398 to 403 atoms): 3,214 to 5,199 s each on 4 vCPUs (AMD EPYC).", "a learned potential's quench of 6 small cells in LAMMPS (78 atoms): 194 s on 4 vCPUs (AMD EPYC).", "r²SCAN relaxation, 6 runs (78 to 83 atoms): 30 to 86 s each on 16 vCPUs (Intel Xeon).", "r²SCAN single point, 6 runs (78 to 83 atoms): 7 to 13 s each on 16 vCPUs (Intel Xeon).", "HSE06 single point, 6 runs (78 to 83 atoms): 20 to 48 s each on 16 vCPUs (Intel Xeon)."]}